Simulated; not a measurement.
{"material": "amorphous SiO₂/largely crystalline HfO₂ with an oxide layer of 75% Ac and 25% Ce", "family": "dipole layers between amorphous silica and largely crystalline hafnia", "design": {"dopant": "Ac", "codopant": "Ce", "share": 25}, "added_cations_1e14_per_cm2": {"Ac": 5.44, "Ce": 1.81}, "method": "Learned potentials made this structure. NEP89 quenched the two films, and PET-MAD relaxed them, and then, with every mass set to 25 u, melted the middle of the stack at 5000 K, held it at 3200 K for 4.5 ps, cooled it to 1400 K in 9 ps and then to 100 K, and relaxed it. r²SCAN at 500 eV (PAW, Γ point, dipole correction) then relaxed it for up to 12 steps, towards 0.12 eV/Å. Atoms tagged 0 stayed where the potentials put them, and those tagged 2 moved as one body. The undoped stacks' and crystalline oxides' values were calculated beforehand in the DFT code, with the same PAW files. A threshold shift is the vacuum step of a blank, which is the same stack with a layer of HfO₂, less this stack's.", "check_against_measurements": "This method missed its check: for six elements, differences between mean shifts were 0.32 V off, where 0.25 was allowed and predicting no change gives 0.44. That supports a large change's direction, and not its size. The other quantities are unchecked. No measured shift was compared for Ac. No measured shift was compared for Ce.", "limits": "There is no silicon channel, gate metal or fixed charge, and the layer was put at the interface by hand. The potentials have no explicit long-range electrostatics. PET-MAD's energies favour large dipoles more than r²SCAN's do, so it probably exaggerates differences between layers. The slab's free faces can set its gap. The melt's height is fixed by an assumed volume for each oxide, which the added thickness mostly repeats.", "note": "This is one small glass. Its step scatters from glass to glass by 0.6 to 1.2 V, depending on the layer, so only the mean of many is a prediction. A state's shares are as the DFT code divides it among the atoms, and another division would give other shares.", "zero_of_the_shifts": "The blank only adds HfO₂ to HfO₂, which should shift nothing, yet its vacuum step lies 0.26 ± 0.05 V from that of the stack with no layer, for an unknown cause. So the zero of these shifts is unsure by about that much, and those from the blank were mostly more negative than the measured ones.", "threshold_shift_of_all_cells_V": {"mean": -0.518, "standard_error": 0.067, "cells": 126, "mean_from_the_stack_with_no_layer": -0.249}, "r2SCAN": {"vacuum_step_hafnia_less_silica_eV": -0.24, "slab_gap_eV": 1.215, "highest_filled_state_shares": {"O": 0.94, "Si": 0.0, "Hf": 0.05, "Ac": 0.0, "Ce": 0.0}, "lowest_empty_state_shares": {"O": 0.03, "Si": 0.0, "Hf": 0.0, "Ac": 0.0, "Ce": 0.97}, "threshold_shift_V": -1.435, "largest_force_left_eV_per_angstrom": 0.108, "dopants": {"Ac": {"effective_coordination_number": 6.12, "oxygen_bond_angstrom": 2.572, "share_of_its_oxygens_on_Si": 0.21, "share_of_its_oxygens_on_Hf": 0.88}, "Ce": {"effective_coordination_number": 3.48, "oxygen_bond_angstrom": 2.118, "share_of_its_oxygens_on_Si": 0.29, "share_of_its_oxygens_on_Hf": 0.57}}, "Si_O_Si_bridges": 42, "oxygens_on_one_Si": 12, "O_O_bonds": 0}, "structure_from_the_learned_potentials": {"cell_angstrom": [10.5, 10.5, 30.0], "elements": "O O O Si O O O Si Si Si O O O O Si O O O O O O O O O O Si Si O O O Si Si O Si O O Si O O O Si Si Si O Si O O Si O O O O O O O O Si O Si O O Si Si O Si O Si Si O Si O O O Hf O O Hf O O Hf O O O Hf O O Hf Hf Hf O O Hf Hf O O O Hf Hf O O O O O O O Hf O Hf Hf Hf O O O O O O O Hf O O Hf O O Hf O Hf O O O Hf Hf O Hf O O O O O O O O Hf Hf O O Ac O O O Ce O O Ac O O O Ac Ac O O Ac O Ce O Ac", "tags": "100111011010110110000010100110101110001000001010011100100010110000110111221221111112122221112211212222122111121212221111221121111111212112222121111111111111111111111", "positions_angstrom": [[8.083, 1.778, 13.116], [8.244, 7.063, 5.185], [1.873, 1.411, 7.004], [2.815, 4.668, 13.572], [3.736, 7.799, 11.848], [2.033, 6.289, 10.25], [1.326, 9.439, 7.273], [9.0, 9.066, 16.605], [9.915, 2.74, 9.63], [7.905, 9.722, 8.48], [7.321, 3.163, 15.342], [9.821, 8.393, 6.463], [7.563, 9.604, 16.131], [1.761, 3.871, 12.63], [4.308, 3.884, 6.393], [2.665, 1.603, 11.308], [5.553, 3.964, 10.5], [9.495, 9.501, 8.81], [7.973, 9.884, 5.269], [5.726, 4.216, 5.67], [7.394, 2.097, 5.537], [3.8, 10.243, 7.498], [6.697, 3.925, 12.917], [7.485, 3.846, 7.586], [6.926, 5.625, 9.01], [7.238, 3.66, 5.973], [0.405, 1.994, 6.753], [0.842, 3.049, 10.308], [5.964, 6.266, 11.84], [1.698, 5.361, 7.74], [6.016, 9.736, 10.806], [2.68, 9.256, 8.121], [4.476, 6.133, 9.716], [3.444, 0.852, 10.116], [9.088, 1.744, 10.614], [7.784, 0.582, 7.599], [1.443, 4.853, 6.209], [3.001, 4.612, 5.699], [4.181, 4.642, 12.716], [8.394, 4.509, 5.195], [8.338, 4.94, 8.444], [3.43, 1.327, 7.394], [1.965, 6.646, 8.679], [0.536, 7.417, 8.736], [9.242, 1.181, 12.154], [4.382, 4.26, 7.997], [9.217, 4.217, 9.559], [0.031, 8.687, 7.866], [7.431, 8.528, 7.442], [2.556, 9.977, 9.639], [4.813, 0.319, 10.772], [6.37, 9.531, 12.348], [0.649, 3.451, 6.116], [0.347, 5.81, 5.406], [7.264, 10.12, 9.884], [4.195, 2.248, 6.306], [9.213, 5.822, 5.721], [9.158, 5.789, 7.348], [5.62, 4.65, 11.994], [9.852, 1.128, 5.873], [5.597, 8.338, 10.131], [1.442, 2.585, 11.725], [8.248, 0.815, 6.045], [3.086, 7.684, 8.06], [8.273, 8.459, 6.026], [10.147, 2.132, 8.149], [4.879, 7.135, 10.926], [5.4, 4.923, 9.163], [3.798, 1.894, 8.866], [6.901, 2.61, 13.89], [0.568, 4.432, 18.689], [5.904, 8.078, 14.856], [9.257, 1.011, 22.54], [5.334, 9.848, 23.24], [8.73, 4.469, 17.222], [4.06, 2.705, 24.438], [5.533, 6.168, 22.928], [1.395, 9.756, 20.99], [9.618, 7.784, 22.062], [9.864, 5.945, 17.886], [1.244, 0.771, 18.903], [5.126, 6.084, 20.85], [6.339, 4.36, 18.951], [2.953, 7.731, 24.184], [4.445, 8.218, 17.562], [1.165, 4.381, 22.745], [5.427, 2.635, 22.898], [7.887, 0.968, 24.076], [0.495, 6.377, 22.728], [9.108, 9.659, 20.556], [5.963, 6.025, 16.635], [0.324, 9.41, 19.274], [2.713, 4.384, 24.047], [3.514, 9.686, 24.633], [8.999, 3.827, 22.164], [7.312, 6.909, 21.886], [0.094, 2.579, 23.004], [2.402, 1.066, 20.504], [6.132, 8.117, 23.729], [6.982, 5.956, 24.425], [3.919, 4.288, 22.402], [6.447, 4.354, 22.521], [10.315, 7.197, 13.252], [8.847, 9.489, 24.038], [1.258, 8.326, 23.275], [6.714, 4.238, 16.931], [1.767, 9.009, 13.277], [3.097, 10.035, 17.425], [7.792, 3.891, 20.456], [8.108, 7.59, 23.599], [5.509, 1.793, 14.08], [9.256, 2.638, 24.557], [10.118, 1.592, 15.509], [1.582, 2.714, 24.61], [1.683, 6.14, 24.489], [1.237, 0.722, 23.069], [2.289, 1.253, 16.545], [8.283, 7.631, 20.263], [3.24, 5.283, 19.088], [8.606, 5.62, 19.743], [10.344, 9.818, 22.476], [3.986, 7.758, 22.526], [10.027, 7.557, 19.14], [4.716, 4.308, 20.153], [6.27, 0.025, 24.815], [1.03, 7.592, 14.879], [5.589, 9.375, 21.229], [0.858, 2.497, 21.005], [2.915, 1.126, 14.022], [1.639, 4.338, 20.339], [4.007, 2.025, 15.545], [3.82, 0.136, 19.337], [8.019, 4.282, 23.923], [2.338, 8.952, 15.723], [6.55, 0.907, 22.511], [1.507, 6.237, 20.985], [4.829, 3.426, 16.818], [6.78, 2.721, 24.406], [9.412, 6.014, 23.935], [3.936, 0.909, 22.562], [4.138, 5.996, 24.447], [6.294, 8.038, 16.839], [2.812, 1.104, 24.208], [5.883, 2.698, 20.792], [2.348, 6.208, 13.935], [8.102, 8.412, 13.566], [8.384, 2.36, 19.462], [4.636, 0.206, 16.255], [3.031, 3.945, 14.999], [0.997, 0.501, 14.648], [10.024, 9.015, 15.303], [9.631, 10.05, 17.717], [4.306, 9.526, 13.838], [0.841, 6.358, 16.471], [1.961, 8.625, 18.46], [9.361, 10.11, 12.429], [3.7, 7.925, 20.174], [3.434, 5.722, 16.772], [7.025, 8.415, 18.886], [3.159, 2.942, 20.102], [6.649, 0.347, 19.902], [8.648, 7.46, 16.849], [1.405, 7.702, 11.713], [0.285, 1.753, 12.551], [10.154, 2.241, 17.737]]}, "structure_after_r2SCAN": {"cell_angstrom": [10.5, 10.5, 30.0], "elements": "O O O Si O O O Si Si Si O O O O Si O O O O O O O O O O Si Si O O O Si Si O Si O O Si O O O Si Si Si O Si O O Si O O O O O O O O Si O Si O O Si Si O Si O Si Si O Si O O O Hf O O Hf O O Hf O O O Hf O O Hf Hf Hf O O Hf Hf O O O Hf Hf O O O O O O O Hf O Hf Hf Hf O O O O O O O Hf O O Hf O O Hf O Hf O O O Hf Hf O Hf O O O O O O O O Hf Hf O O Ac O O O Ce O O Ac O O O Ac Ac O O Ac O Ce O Ac", "tags": "100111011010110110000010100110101110001000001010011100100010110000110111221221111112122221112211212222122111121212221111221121111111212112222121111111111111111111111", "positions_angstrom": [[8.278, 1.535, 13.115], [8.244, 7.063, 5.185], [1.873, 1.411, 7.004], [3.048, 4.515, 13.621], [3.885, 7.67, 11.882], [2.057, 6.266, 10.237], [1.326, 9.439, 7.273], [9.472, 8.801, 16.682], [9.971, 2.748, 9.64], [7.905, 9.722, 8.48], [7.663, 3.179, 15.164], [9.821, 8.393, 6.463], [8.019, 9.393, 16.332], [1.934, 3.839, 12.644], [4.308, 3.884, 6.393], [2.736, 1.599, 11.285], [5.607, 3.867, 10.422], [9.495, 9.501, 8.81], [7.973, 9.884, 5.269], [5.726, 4.216, 5.67], [7.394, 2.097, 5.537], [3.8, 10.243, 7.498], [6.951, 3.715, 12.701], [7.485, 3.846, 7.586], [6.935, 5.626, 8.998], [7.238, 3.66, 5.973], [0.405, 1.994, 6.753], [0.893, 3.097, 10.318], [6.092, 6.11, 11.793], [1.698, 5.361, 7.74], [6.087, 9.672, 10.846], [2.68, 9.256, 8.121], [4.511, 6.086, 9.726], [3.509, 0.822, 10.117], [9.215, 1.701, 10.616], [7.784, 0.582, 7.599], [1.443, 4.853, 6.209], [3.001, 4.612, 5.699], [4.413, 4.418, 12.768], [8.394, 4.509, 5.195], [8.338, 4.94, 8.444], [3.43, 1.327, 7.394], [1.965, 6.646, 8.679], [0.536, 7.417, 8.736], [9.456, 1.069, 12.118], [4.382, 4.26, 7.997], [9.227, 4.203, 9.543], [0.031, 8.687, 7.866], [7.431, 8.528, 7.442], [2.583, 9.968, 9.639], [4.858, 0.232, 10.761], [6.53, 9.445, 12.361], [0.649, 3.451, 6.116], [0.347, 5.81, 5.406], [7.27, 10.133, 9.871], [4.195, 2.248, 6.306], [9.213, 5.822, 5.721], [9.158, 5.789, 7.348], [5.786, 4.488, 11.937], [9.852, 1.128, 5.873], [5.71, 8.259, 10.162], [1.54, 2.598, 11.711], [8.248, 0.815, 6.045], [3.086, 7.684, 8.06], [8.273, 8.459, 6.026], [10.147, 2.132, 8.149], [5.016, 7.03, 10.936], [5.421, 4.883, 9.153], [3.798, 1.894, 8.866], [7.152, 2.505, 13.808], [1.152, 4.149, 18.654], [6.393, 7.894, 14.914], [9.895, 0.614, 22.595], [5.971, 9.45, 23.296], [9.193, 4.114, 17.234], [4.697, 2.308, 24.493], [6.17, 5.771, 22.983], [1.967, 9.401, 21.029], [10.246, 7.395, 22.117], [10.321, 5.594, 17.889], [1.931, 0.307, 18.874], [5.802, 5.656, 20.887], [6.889, 3.872, 18.945], [3.591, 7.333, 24.24], [4.941, 8.031, 17.541], [1.803, 3.984, 22.8], [6.064, 2.238, 22.953], [8.525, 0.571, 24.131], [1.133, 5.98, 22.783], [9.68, 9.252, 20.611], [6.425, 5.778, 16.75], [0.912, 8.973, 19.333], [3.351, 3.987, 24.103], [4.152, 9.288, 24.688], [9.629, 3.445, 22.211], [7.956, 6.478, 21.959], [0.732, 2.182, 23.06], [3.01, 0.689, 20.546], [6.77, 7.719, 23.785], [7.619, 5.558, 24.48], [4.557, 3.891, 22.458], [7.085, 3.956, 22.576], [10.652, 7.053, 13.255], [9.485, 9.092, 24.094], [1.896, 7.928, 23.33], [7.155, 3.984, 16.918], [2.034, 8.883, 13.373], [3.486, 9.803, 17.511], [8.357, 3.539, 20.533], [8.746, 7.192, 23.655], [5.78, 1.712, 14.109], [9.893, 2.241, 24.613], [10.368, 1.311, 15.549], [2.22, 2.317, 24.665], [2.321, 5.742, 24.544], [1.875, 0.325, 23.125], [2.552, 1.095, 16.529], [8.828, 7.255, 20.328], [3.818, 4.93, 19.176], [9.11, 5.254, 19.744], [10.982, 9.421, 22.532], [4.624, 7.361, 22.582], [10.55, 7.167, 19.172], [5.302, 3.907, 20.176], [6.908, -0.372, 24.871], [1.386, 7.409, 14.964], [6.3, 8.963, 21.311], [1.458, 2.108, 21.003], [3.238, 0.925, 14.003], [2.214, 3.984, 20.321], [4.302, 1.872, 15.556], [4.42, -0.235, 19.386], [8.657, 3.884, 23.978], [2.708, 8.718, 15.805], [7.188, 0.509, 22.566], [2.026, 5.829, 21.002], [5.215, 3.251, 16.772], [7.418, 2.323, 24.461], [10.049, 5.617, 23.991], [4.574, 0.511, 22.617], [4.776, 5.599, 24.502], [6.79, 7.76, 16.923], [3.45, 0.707, 24.264], [6.5, 2.315, 20.862], [2.674, 6.072, 13.975], [8.402, 8.393, 13.629], [9.024, 2.016, 19.584], [4.914, 0.056, 16.245], [3.222, 3.741, 15.027], [1.317, 0.397, 14.628], [10.391, 8.835, 15.307], [10.225, 9.689, 17.797], [4.601, 9.28, 14.004], [1.263, 6.118, 16.483], [2.545, 8.209, 18.516], [9.683, 9.991, 12.284], [4.493, 7.627, 20.171], [3.812, 5.5, 16.873], [7.51, 7.99, 18.972], [3.748, 2.55, 20.116], [7.371, 0.019, 20.007], [9.149, 7.184, 16.865], [1.597, 7.659, 11.788], [0.431, 1.74, 12.565], [10.762, 1.914, 17.814]]}, "run_times": ["melt and quench of 2 cells with the learned potential PET-MAD, 64 runs (165 atoms): 2,107 to 7,137 s each on 4 vCPUs (AMD EPYC, Intel Xeon).", "r²SCAN relaxation, 128 runs (165 atoms): 450 to 18,720 s each on 16 vCPUs (AMD EPYC, Intel Xeon).", "HSE06 single point, 4 runs (165 atoms): 809 to 3,202 s each on 16 vCPUs (AMD EPYC, Intel Xeon)."]}